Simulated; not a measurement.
{"formula": "Y2CoCrO6", "space_group": "P2_1/c", "property": "infrared spectrum", "method": {"name": "r²SCAN+U (U = 2.3 eV on Co and 1 eV on Cr), from the harmonic vibrations at Γ and the Born charges, with those charges from Berry phases, and with the electronic permittivity in HSE06", "program": "dft", "known_error": "In our tests of r²SCAN on 200 measured infrared and Raman lines of 41 crystals, half of the frequencies were within 1.6% and nine in ten within 7%, soft ones worst, but no intensity was compared with a measurement; none of those tests was on a magnet."}, "notes": ["In our tests HSE06's electronic permittivity was 5% below the measured one in MnO, and 7 to 25% below PBEsol+U's in four oxides.", "By symmetry, the optical modes are 12Ag + 12Bg, seen in Raman spectra alone; and 17Au + 16Bu, seen in infrared spectra alone.", "Only a few kinds of bond are examined in naming a mode's motion, so it may also stretch others.", "The lines are at their harmonic, transverse frequencies. Stability away from Γ wasn't calculated. Intensities are areas, averaged over directions and for a mole of the formula as it's written. A relative one has the largest as 100, and is null where symmetry forbids the line. Brackets give the direction of the field that is absorbed. Only the main shares of the kinetic energy are given.", "The remaining notes are on the crystal's structure and ground state.", "In our tests on oxides, the gap in r²SCAN with a U missed measured ones by 0.5 eV on average, and was about as often too wide as too narrow.", "r²SCAN+U can choose the wrong magnetic order, or give one to a crystal that really has none."], "caution": "Some of these results are doubtful; see the notes after them.", "structure": {"cell": {"a": 5.2, "b": 5.484, "c": 9.079, "beta": 124.72}, "sites": [["Y", "4e", 0.2317, 0.0681, 0.7497], ["Co", "2a", 0, 0, 0], ["Cr", "2d", 0.5, 0, 0.5], ["O", "4e", 0.1398, 0.2013, 0.4478], ["O", "4e", 0.2509, 0.6965, 0.4485], ["O", "4e", 0.3482, 0.0315, 0.2466]], "relaxed_in": "r²SCAN+U (U = 2.3 eV on Co and 1 eV on Cr)", "starting_structure": "a guess, made by putting other elements into another crystal's structure, and relaxing or resizing it with learned potentials"}, "values": {"infrared_active_lines": 33, "strongest_line_cm-1": 497, "its_intensity_km_per_mol": 1419, "total_intensity_km_per_mol": 8350, "highest_polar_longitudinal_frequency_cm-1": 714, "lines": [{"frequency_cm-1": 116, "symmetry": "Au (∥ b)", "relative_intensity": 0, "raman_active": false, "kinetic_energy": "Y 74%"}, {"frequency_cm-1": 146, "symmetry": "Bg", "relative_intensity": null, "raman_active": true, "kinetic_energy": "Y 95%"}, {"frequency_cm-1": 148, "symmetry": "Ag", "relative_intensity": null, "raman_active": true, "kinetic_energy": "Y 93%"}, {"frequency_cm-1": 159, "symmetry": "Au (∥ b)", "relative_intensity": 2, "raman_active": false, "kinetic_energy": "Y 75%"}, {"frequency_cm-1": 174, "symmetry": "Bu (⊥ b)", "relative_intensity": 0, "raman_active": false, "kinetic_energy": "Y 73%"}, {"frequency_cm-1": 180, "symmetry": "Ag", "relative_intensity": null, "raman_active": true, "kinetic_energy": "Y 95%"}, {"frequency_cm-1": 188, "symmetry": "Ag", "relative_intensity": null, "raman_active": true, "kinetic_energy": "Y 83%, O 17%"}, {"frequency_cm-1": 198, "symmetry": "Bu (⊥ b)", "relative_intensity": 24, "raman_active": false, "kinetic_energy": "O 43%, Y 25%, Co 20%"}, {"frequency_cm-1": 199, "symmetry": "Bg", "relative_intensity": null, "raman_active": true, "kinetic_energy": "Y 69%, O 31%"}, {"frequency_cm-1": 200, "symmetry": "Au (∥ b)", "relative_intensity": 0, "raman_active": false, "kinetic_energy": "O 31%, Co 27%, Y 22%"}, {"frequency_cm-1": 210, "symmetry": "Bu (⊥ b)", "relative_intensity": 37, "raman_active": false, "kinetic_energy": "Y 49%, O 24%, Co 15%"}, {"frequency_cm-1": 213, "symmetry": "Bu (⊥ b)", "relative_intensity": 14, "raman_active": false, "kinetic_energy": "Co 32%, Cr 26%, Y 25%"}, {"frequency_cm-1": 221, "symmetry": "Bg", "relative_intensity": null, "raman_active": true, "kinetic_energy": "Y 96%"}, {"frequency_cm-1": 237, "symmetry": "Au (∥ b)", "relative_intensity": 20, "raman_active": false, "kinetic_energy": "Y 48%, Co 22%, Cr 17%"}, {"frequency_cm-1": 257, "symmetry": "Au (∥ b)", "relative_intensity": 0, "raman_active": false, "kinetic_energy": "Co 51%, Cr 31%, O 16%"}, {"frequency_cm-1": 273, "symmetry": "Bg", "relative_intensity": null, "raman_active": true, "kinetic_energy": "O 82%, Y 18%"}, {"frequency_cm-1": 283, "symmetry": "Ag", "relative_intensity": null, "raman_active": true, "kinetic_energy": "O 83%, Y 17%"}, {"frequency_cm-1": 290, "symmetry": "Au (∥ b)", "relative_intensity": 2, "raman_active": false, "kinetic_energy": "Cr 40%, O 33%, Co 26%"}, {"frequency_cm-1": 309, "symmetry": "Au (∥ b)", "relative_intensity": 0, "raman_active": false, "kinetic_energy": "O 80%"}, {"frequency_cm-1": 318, "symmetry": "Bg", "relative_intensity": null, "raman_active": true, "kinetic_energy": "O 96%"}, {"frequency_cm-1": 328, "symmetry": "Bu (⊥ b)", "relative_intensity": 14, "raman_active": false, "kinetic_energy": "Cr 41%, Co 32%, O 15%"}, {"frequency_cm-1": 333, "symmetry": "Ag", "relative_intensity": null, "raman_active": true, "kinetic_energy": "O 95%"}, {"frequency_cm-1": 336, "symmetry": "Au (∥ b)", "relative_intensity": 1, "raman_active": false, "kinetic_energy": "O 46%, Cr 20%, Y 19%"}, {"frequency_cm-1": 339, "symmetry": "Bu (⊥ b)", "relative_intensity": 9, "raman_active": false, "kinetic_energy": "O 71%, Cr 23%"}, {"frequency_cm-1": 347, "symmetry": "Ag", "relative_intensity": null, "raman_active": true, "kinetic_energy": "O 99%"}, {"frequency_cm-1": 352, "symmetry": "Bu (⊥ b)", "relative_intensity": 17, "raman_active": false, "kinetic_energy": "Co 39%, Cr 35%, O 25%"}, {"frequency_cm-1": 362, "symmetry": "Au (∥ b)", "relative_intensity": 2, "raman_active": false, "kinetic_energy": "Cr 57%, Co 35%"}, {"frequency_cm-1": 363, "symmetry": "Bu (⊥ b)", "relative_intensity": 7, "raman_active": false, "kinetic_energy": "O 42%, Co 31%, Cr 25%"}, {"frequency_cm-1": 381, "symmetry": "Au (∥ b)", "relative_intensity": 4, "raman_active": false, "kinetic_energy": "O 64%, Cr 17%"}, {"frequency_cm-1": 385, "symmetry": "Bu (⊥ b)", "relative_intensity": 1, "raman_active": false, "kinetic_energy": "Cr 34%, O 28%, Co 25%"}, {"frequency_cm-1": 393, "symmetry": "Bg", "relative_intensity": null, "raman_active": true, "kinetic_energy": "O 96%"}, {"frequency_cm-1": 412, "symmetry": "Bg", "relative_intensity": null, "raman_active": true, "kinetic_energy": "O 90%"}, {"frequency_cm-1": 422, "symmetry": "Au (∥ b)", "relative_intensity": 89, "raman_active": false, "kinetic_energy": "O 63%, Co 25%"}, {"frequency_cm-1": 424, "symmetry": "Ag", "relative_intensity": null, "raman_active": true, "kinetic_energy": "O 95%"}, {"frequency_cm-1": 442, "symmetry": "Bu (⊥ b)", "relative_intensity": 5, "raman_active": false, "kinetic_energy": "O 59%, Co 21%, Cr 19%"}, {"frequency_cm-1": 462, "symmetry": "Au (∥ b)", "relative_intensity": 2, "raman_active": false, "kinetic_energy": "O 78%"}, {"frequency_cm-1": 488, "symmetry": "Bu (⊥ b)", "relative_intensity": 50, "raman_active": false, "kinetic_energy": "O 78%"}, {"frequency_cm-1": 492, "symmetry": "Ag", "relative_intensity": null, "raman_active": true, "kinetic_energy": "O 100%"}, {"frequency_cm-1": 496, "symmetry": "Ag", "relative_intensity": null, "raman_active": true, "kinetic_energy": "O 100%"}, {"frequency_cm-1": 497, "symmetry": "Bu (⊥ b)", "relative_intensity": 100, "raman_active": false, "kinetic_energy": "O 72%, Co 15%"}, {"frequency_cm-1": 503, "symmetry": "Au (∥ b)", "relative_intensity": 33, "raman_active": false, "kinetic_energy": "O 80%"}, {"frequency_cm-1": 505, "symmetry": "Bg", "relative_intensity": null, "raman_active": true, "kinetic_energy": "O 98%"}, {"frequency_cm-1": 524, "symmetry": "Bu (⊥ b)", "relative_intensity": 0, "raman_active": false, "kinetic_energy": "O 96%"}, {"frequency_cm-1": 528, "symmetry": "Bu (⊥ b)", "relative_intensity": 2, "raman_active": false, "kinetic_energy": "O 91%", "motion": "stretches Cr–O and Co–O"}, {"frequency_cm-1": 529, "symmetry": "Bg", "relative_intensity": null, "raman_active": true, "kinetic_energy": "O 100%", "motion": "stretches Co–O and Cr–O"}, {"frequency_cm-1": 539, "symmetry": "Au (∥ b)", "relative_intensity": 4, "raman_active": false, "kinetic_energy": "O 88%", "motion": "stretches Cr–O and Co–O"}, {"frequency_cm-1": 540, "symmetry": "Ag", "relative_intensity": null, "raman_active": true, "kinetic_energy": "O 100%", "motion": "stretches Co–O and Cr–O"}, {"frequency_cm-1": 546, "symmetry": "Au (∥ b)", "relative_intensity": 36, "raman_active": false, "kinetic_energy": "O 91%", "motion": "stretches Cr–O and Co–O"}, {"frequency_cm-1": 547, "symmetry": "Bg", "relative_intensity": null, "raman_active": true, "kinetic_energy": "O 100%"}, {"frequency_cm-1": 549, "symmetry": "Ag", "relative_intensity": null, "raman_active": true, "kinetic_energy": "O 100%", "motion": "stretches Co–O and Cr–O"}, {"frequency_cm-1": 568, "symmetry": "Bu (⊥ b)", "relative_intensity": 28, "raman_active": false, "kinetic_energy": "O 95%", "motion": "stretches Cr–O and Co–O"}, {"frequency_cm-1": 568, "symmetry": "Au (∥ b)", "relative_intensity": 2, "raman_active": false, "kinetic_energy": "O 84%", "motion": "stretches Cr–O and Co–O"}, {"frequency_cm-1": 573, "symmetry": "Bu (⊥ b)", "relative_intensity": 73, "raman_active": false, "kinetic_energy": "O 88%", "motion": "stretches Co–O and Cr–O"}, {"frequency_cm-1": 578, "symmetry": "Au (∥ b)", "relative_intensity": 12, "raman_active": false, "kinetic_energy": "O 79%, Co 16%"}, {"frequency_cm-1": 637, "symmetry": "Bg", "relative_intensity": null, "raman_active": true, "kinetic_energy": "O 99%", "motion": "stretches Co–O and Cr–O"}, {"frequency_cm-1": 658, "symmetry": "Bg", "relative_intensity": null, "raman_active": true, "kinetic_energy": "O 98%", "motion": "stretches Cr–O and Co–O"}, {"frequency_cm-1": 663, "symmetry": "Ag", "relative_intensity": null, "raman_active": true, "kinetic_energy": "O 100%", "motion": "stretches Cr–O and Co–O"}]}, "ground_state": {"method": "r²SCAN+U", "program": "dft", "energy_above_hull_meV_per_atom": 6, "magnetic_order": "ferromagnetic"}, "notes_on_the_results": {"notes": ["The second strongest line, at 422 cm⁻¹, is 89% as strong as the strongest, so a small error could make them change places.", "The Born charges, as means over directions and each element's atoms, are 3.89 for Y, 2.78 for Co, 3.28 for Cr and −2.31 for O. A line's dipole needn't follow from the mean Born charges, since their principal values run from −3.25 to −1.52 for O."]}, "run_times": {"this_property": ["r²SCAN+U finite-difference Γ-point phonons with their ground state (20 atoms, 72 k-points, spin-polarised): 6.4 min on 16 vCPUs (AMD EPYC).", "r²SCAN+U single point with Berry-phase polarisation, 31 runs (20 atoms, 144 k-points, spin-polarised): 15 to 62 s each on 16 vCPUs (AMD EPYC), summing to 24 min.", "HSE06 single point (20 atoms, 24 k-points, spin-polarised): 3.8 min on 16 vCPUs (AMD EPYC).", "HSE06 DFPT permittivity and Born charges with their ground state (20 atoms, 24 k-points, further k-points of its own for the field's response, spin-polarised): 3.9 min on 32 vCPUs (AMD EPYC).", "Together these used 11 vCPU-hours."]}}